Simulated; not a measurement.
{"formula": "Zn3(AsO4)2·8H2O", "space_group": "C2/m", "property": "infrared spectrum", "method": {"name": "r²SCAN+rVV10, from the harmonic vibrations at Γ and the Born charges, with the response to a field in r²SCAN", "program": "dft", "known_error": "In our tests of r²SCAN on 200 measured infrared and Raman lines of 41 crystals, half of the frequencies were within 1.6% and nine in ten within 7%, soft ones worst, but no intensity was compared with a measurement."}, "notes": ["By symmetry, the optical modes are 28Ag + 26Bg, seen in Raman spectra alone; and 25Au + 29Bu, seen in infrared spectra alone.", "Only a few kinds of bond are examined in naming a mode's motion, so it may also stretch others.", "The lines are at their harmonic, transverse frequencies. Stability away from Γ wasn't calculated. Intensities are areas, averaged over directions and for a mole of the formula as it's written. A relative one has the largest as 100, and is null where symmetry forbids the line. Brackets give the direction of the field that is absorbed. Only the main shares of the kinetic energy are given.", "Harmonic stretches of bonds to H lie several per cent above the real ones.", "The remaining notes are on the crystal's structure and ground state.", "The gap in r²SCAN+rVV10 is typically 20 to 30% too narrow, by our tests."], "caution": "The crystal's structure or ground state is in some doubt; see the notes after the results.", "values": {"infrared_active_lines": 54, "strongest_line_cm-1": 3174, "its_intensity_km_per_mol": 8758, "total_intensity_km_per_mol": 36821, "highest_polar_longitudinal_frequency_cm-1": 3516, "lines": [{"frequency_cm-1": 74, "symmetry": "Bg", "relative_intensity": null, "raman_active": true, "kinetic_energy": "O 53%, As 31%"}, {"frequency_cm-1": 102, "symmetry": "Au (∥ b)", "relative_intensity": 0, "raman_active": false, "kinetic_energy": "Zn 68%, O 28%"}, {"frequency_cm-1": 106, "symmetry": "Bu (⊥ b)", "relative_intensity": 0, "raman_active": false, "kinetic_energy": "Zn 63%, O 31%"}, {"frequency_cm-1": 109, "symmetry": "Ag", "relative_intensity": null, "raman_active": true, "kinetic_energy": "O 55%, As 43%", "motion": "shifts AsO₄ groups"}, {"frequency_cm-1": 113, "symmetry": "Bg", "relative_intensity": null, "raman_active": true, "kinetic_energy": "Zn 72%, O 25%"}, {"frequency_cm-1": 127, "symmetry": "Bg", "relative_intensity": null, "raman_active": true, "kinetic_energy": "Zn 76%, O 20%"}, {"frequency_cm-1": 144, "symmetry": "Bu (⊥ b)", "relative_intensity": 0, "raman_active": false, "kinetic_energy": "O 53%, Zn 38%", "motion": "shifts H₂O groups"}, {"frequency_cm-1": 147, "symmetry": "Ag", "relative_intensity": null, "raman_active": true, "kinetic_energy": "O 42%, Zn 30%, As 26%"}, {"frequency_cm-1": 151, "symmetry": "Au (∥ b)", "relative_intensity": 0, "raman_active": false, "kinetic_energy": "Zn 49%, O 36%"}, {"frequency_cm-1": 166, "symmetry": "Bu (⊥ b)", "relative_intensity": 0, "raman_active": false, "kinetic_energy": "Zn 48%, O 46%"}, {"frequency_cm-1": 166, "symmetry": "Bg", "relative_intensity": null, "raman_active": true, "kinetic_energy": "O 70%, As 20%", "motion": "shifts H₂O groups"}, {"frequency_cm-1": 167, "symmetry": "Au (∥ b)", "relative_intensity": 0, "raman_active": false, "kinetic_energy": "O 89%", "motion": "shifts H₂O groups"}, {"frequency_cm-1": 174, "symmetry": "Ag", "relative_intensity": null, "raman_active": true, "kinetic_energy": "O 72%"}, {"frequency_cm-1": 180, "symmetry": "Bu (⊥ b)", "relative_intensity": 2, "raman_active": false, "kinetic_energy": "O 73%"}, {"frequency_cm-1": 183, "symmetry": "Ag", "relative_intensity": null, "raman_active": true, "kinetic_energy": "O 88%", "motion": "shifts H₂O groups"}, {"frequency_cm-1": 188, "symmetry": "Au (∥ b)", "relative_intensity": 0, "raman_active": false, "kinetic_energy": "O 64%, Zn 20%"}, {"frequency_cm-1": 191, "symmetry": "Bu (⊥ b)", "relative_intensity": 2, "raman_active": false, "kinetic_energy": "Zn 66%, O 17%, As 16%"}, {"frequency_cm-1": 196, "symmetry": "Bg", "relative_intensity": null, "raman_active": true, "kinetic_energy": "O 88%", "motion": "shifts H₂O groups"}, {"frequency_cm-1": 205, "symmetry": "Bg", "relative_intensity": null, "raman_active": true, "kinetic_energy": "O 84%", "motion": "shifts H₂O groups"}, {"frequency_cm-1": 209, "symmetry": "Bu (⊥ b)", "relative_intensity": 1, "raman_active": false, "kinetic_energy": "O 58%, Zn 23%, As 16%"}, {"frequency_cm-1": 210, "symmetry": "Au (∥ b)", "relative_intensity": 0, "raman_active": false, "kinetic_energy": "O 80%", "motion": "shifts H₂O groups"}, {"frequency_cm-1": 215, "symmetry": "Ag", "relative_intensity": null, "raman_active": true, "kinetic_energy": "O 60%, Zn 29%"}, {"frequency_cm-1": 220, "symmetry": "Bg", "relative_intensity": null, "raman_active": true, "kinetic_energy": "O 87%", "motion": "shifts H₂O groups"}, {"frequency_cm-1": 231, "symmetry": "Ag", "relative_intensity": null, "raman_active": true, "kinetic_energy": "O 60%, As 25%"}, {"frequency_cm-1": 231, "symmetry": "Bg", "relative_intensity": null, "raman_active": true, "kinetic_energy": "O 89%", "motion": "shifts H₂O groups"}, {"frequency_cm-1": 234, "symmetry": "Bu (⊥ b)", "relative_intensity": 4, "raman_active": false, "kinetic_energy": "O 53%, Zn 39%"}, {"frequency_cm-1": 239, "symmetry": "Au (∥ b)", "relative_intensity": 0, "raman_active": false, "kinetic_energy": "O 89%", "motion": "shifts H₂O groups"}, {"frequency_cm-1": 252, "symmetry": "Au (∥ b)", "relative_intensity": 0, "raman_active": false, "kinetic_energy": "O 92%"}, {"frequency_cm-1": 258, "symmetry": "Ag", "relative_intensity": null, "raman_active": true, "kinetic_energy": "O 84%", "motion": "shifts H₂O groups"}, {"frequency_cm-1": 261, "symmetry": "Bg", "relative_intensity": null, "raman_active": true, "kinetic_energy": "O 91%", "motion": "turns AsO₄ groups"}, {"frequency_cm-1": 267, "symmetry": "Bu (⊥ b)", "relative_intensity": 0, "raman_active": false, "kinetic_energy": "O 74%, As 17%", "motion": "shifts H₂O groups"}, {"frequency_cm-1": 276, "symmetry": "Au (∥ b)", "relative_intensity": 0, "raman_active": false, "kinetic_energy": "O 91%"}, {"frequency_cm-1": 283, "symmetry": "Bu (⊥ b)", "relative_intensity": 0, "raman_active": false, "kinetic_energy": "O 87%", "motion": "shifts H₂O groups"}, {"frequency_cm-1": 289, "symmetry": "Ag", "relative_intensity": null, "raman_active": true, "kinetic_energy": "O 87%", "motion": "shifts H₂O groups"}, {"frequency_cm-1": 296, "symmetry": "Bg", "relative_intensity": null, "raman_active": true, "kinetic_energy": "O 85%", "motion": "shifts H₂O groups"}, {"frequency_cm-1": 297, "symmetry": "Bu (⊥ b)", "relative_intensity": 2, "raman_active": false, "kinetic_energy": "O 71%, Zn 19%", "motion": "shifts H₂O groups"}, {"frequency_cm-1": 318, "symmetry": "Ag", "relative_intensity": null, "raman_active": true, "kinetic_energy": "O 88%", "motion": "shifts H₂O groups"}, {"frequency_cm-1": 325, "symmetry": "Au (∥ b)", "relative_intensity": 0, "raman_active": false, "kinetic_energy": "O 82%", "motion": "shifts H₂O groups"}, {"frequency_cm-1": 329, "symmetry": "Bu (⊥ b)", "relative_intensity": 5, "raman_active": false, "kinetic_energy": "O 75%"}, {"frequency_cm-1": 341, "symmetry": "Bg", "relative_intensity": null, "raman_active": true, "kinetic_energy": "O 87%", "motion": "stretches Zn–O"}, {"frequency_cm-1": 347, "symmetry": "Ag", "relative_intensity": null, "raman_active": true, "kinetic_energy": "O 73%, As 17%", "motion": "stretches Zn–O"}, {"frequency_cm-1": 358, "symmetry": "Au (∥ b)", "relative_intensity": 0, "raman_active": false, "kinetic_energy": "O 86%", "motion": "shifts H₂O groups"}, {"frequency_cm-1": 378, "symmetry": "Bu (⊥ b)", "relative_intensity": 3, "raman_active": false, "kinetic_energy": "O 78%", "motion": "bends AsO₄ groups"}, {"frequency_cm-1": 382, "symmetry": "Ag", "relative_intensity": null, "raman_active": true, "kinetic_energy": "O 85%"}, {"frequency_cm-1": 397, "symmetry": "Bg", "relative_intensity": null, "raman_active": true, "kinetic_energy": "O 92%", "motion": "bends AsO₄ groups"}, {"frequency_cm-1": 408, "symmetry": "Bu (⊥ b)", "relative_intensity": 5, "raman_active": false, "kinetic_energy": "O 85%", "motion": "bends AsO₄ groups"}, {"frequency_cm-1": 409, "symmetry": "Au (∥ b)", "relative_intensity": 7, "raman_active": false, "kinetic_energy": "O 83%", "motion": "bends AsO₄ groups"}, {"frequency_cm-1": 438, "symmetry": "Ag", "relative_intensity": null, "raman_active": true, "kinetic_energy": "O 87%", "motion": "bends AsO₄ groups"}, {"frequency_cm-1": 442, "symmetry": "Bg", "relative_intensity": null, "raman_active": true, "kinetic_energy": "O 84%", "motion": "bends AsO₄ groups"}, {"frequency_cm-1": 451, "symmetry": "Bu (⊥ b)", "relative_intensity": 6, "raman_active": false, "kinetic_energy": "O 85%", "motion": "bends AsO₄ groups"}, {"frequency_cm-1": 455, "symmetry": "Ag", "relative_intensity": null, "raman_active": true, "kinetic_energy": "O 90%", "motion": "bends AsO₄ groups"}, {"frequency_cm-1": 461, "symmetry": "Au (∥ b)", "relative_intensity": 3, "raman_active": false, "kinetic_energy": "O 92%", "motion": "bends AsO₄ groups"}, {"frequency_cm-1": 600, "symmetry": "Bu (⊥ b)", "relative_intensity": 10, "raman_active": false, "kinetic_energy": "H 96%", "motion": "turns H₂O groups"}, {"frequency_cm-1": 645, "symmetry": "Au (∥ b)", "relative_intensity": 4, "raman_active": false, "kinetic_energy": "H 94%", "motion": "turns H₂O groups"}, {"frequency_cm-1": 653, "symmetry": "Ag", "relative_intensity": null, "raman_active": true, "kinetic_energy": "H 94%", "motion": "turns H₂O groups"}, {"frequency_cm-1": 654, "symmetry": "Bg", "relative_intensity": null, "raman_active": true, "kinetic_energy": "H 96%", "motion": "turns H₂O groups"}, {"frequency_cm-1": 665, "symmetry": "Bg", "relative_intensity": null, "raman_active": true, "kinetic_energy": "H 93%", "motion": "turns H₂O groups"}, {"frequency_cm-1": 672, "symmetry": "Bu (⊥ b)", "relative_intensity": 6, "raman_active": false, "kinetic_energy": "H 90%", "motion": "turns H₂O groups"}, {"frequency_cm-1": 696, "symmetry": "Au (∥ b)", "relative_intensity": 6, "raman_active": false, "kinetic_energy": "H 94%", "motion": "turns H₂O groups"}, {"frequency_cm-1": 720, "symmetry": "Ag", "relative_intensity": null, "raman_active": true, "kinetic_energy": "H 90%", "motion": "turns H₂O groups"}, {"frequency_cm-1": 729, "symmetry": "Bu (⊥ b)", "relative_intensity": 5, "raman_active": false, "kinetic_energy": "H 74%, O 24%", "motion": "turns H₂O groups"}, {"frequency_cm-1": 730, "symmetry": "Bg", "relative_intensity": null, "raman_active": true, "kinetic_energy": "H 93%", "motion": "turns H₂O groups"}, {"frequency_cm-1": 753, "symmetry": "Au (∥ b)", "relative_intensity": 19, "raman_active": false, "kinetic_energy": "H 66%, O 29%", "motion": "turns H₂O groups"}, {"frequency_cm-1": 757, "symmetry": "Ag", "relative_intensity": null, "raman_active": true, "kinetic_energy": "O 54%, H 33%", "motion": "stretches As–O antisymmetrically"}, {"frequency_cm-1": 763, "symmetry": "Bu (⊥ b)", "relative_intensity": 10, "raman_active": false, "kinetic_energy": "O 74%", "motion": "stretches As–O antisymmetrically"}, {"frequency_cm-1": 786, "symmetry": "Ag", "relative_intensity": null, "raman_active": true, "kinetic_energy": "O 79%", "motion": "stretches As–O"}, {"frequency_cm-1": 788, "symmetry": "Bu (⊥ b)", "relative_intensity": 8, "raman_active": false, "kinetic_energy": "O 75%", "motion": "stretches As–O antisymmetrically"}, {"frequency_cm-1": 801, "symmetry": "Bg", "relative_intensity": null, "raman_active": true, "kinetic_energy": "O 65%, H 20%, As 16%", "motion": "stretches As–O antisymmetrically"}, {"frequency_cm-1": 821, "symmetry": "Ag", "relative_intensity": null, "raman_active": true, "kinetic_energy": "H 55%, O 41%", "motion": "turns H₂O groups"}, {"frequency_cm-1": 821, "symmetry": "Bu (⊥ b)", "relative_intensity": 7, "raman_active": false, "kinetic_energy": "O 87%", "motion": "stretches As–O"}, {"frequency_cm-1": 829, "symmetry": "Bg", "relative_intensity": null, "raman_active": true, "kinetic_energy": "H 82%", "motion": "turns H₂O groups"}, {"frequency_cm-1": 835, "symmetry": "Bu (⊥ b)", "relative_intensity": 3, "raman_active": false, "kinetic_energy": "H 90%", "motion": "turns H₂O groups"}, {"frequency_cm-1": 836, "symmetry": "Au (∥ b)", "relative_intensity": 0, "raman_active": false, "kinetic_energy": "O 55%, H 30%", "motion": "stretches As–O antisymmetrically"}, {"frequency_cm-1": 857, "symmetry": "Ag", "relative_intensity": null, "raman_active": true, "kinetic_energy": "O 83%", "motion": "stretches As–O"}, {"frequency_cm-1": 867, "symmetry": "Au (∥ b)", "relative_intensity": 0, "raman_active": false, "kinetic_energy": "H 91%", "motion": "turns H₂O groups"}, {"frequency_cm-1": 896, "symmetry": "Bg", "relative_intensity": null, "raman_active": true, "kinetic_energy": "H 91%", "motion": "turns H₂O groups"}, {"frequency_cm-1": 901, "symmetry": "Ag", "relative_intensity": null, "raman_active": true, "kinetic_energy": "H 91%", "motion": "turns H₂O groups"}, {"frequency_cm-1": 910, "symmetry": "Au (∥ b)", "relative_intensity": 10, "raman_active": false, "kinetic_energy": "H 94%", "motion": "turns H₂O groups"}, {"frequency_cm-1": 940, "symmetry": "Au (∥ b)", "relative_intensity": 0, "raman_active": false, "kinetic_energy": "H 94%", "motion": "turns H₂O groups"}, {"frequency_cm-1": 945, "symmetry": "Bg", "relative_intensity": null, "raman_active": true, "kinetic_energy": "H 93%", "motion": "turns H₂O groups"}, {"frequency_cm-1": 952, "symmetry": "Bu (⊥ b)", "relative_intensity": 5, "raman_active": false, "kinetic_energy": "H 90%", "motion": "turns H₂O groups"}, {"frequency_cm-1": 987, "symmetry": "Ag", "relative_intensity": null, "raman_active": true, "kinetic_energy": "H 92%", "motion": "turns H₂O groups"}, {"frequency_cm-1": 1007, "symmetry": "Bu (⊥ b)", "relative_intensity": 0, "raman_active": false, "kinetic_energy": "H 95%", "motion": "turns H₂O groups"}, {"frequency_cm-1": 1036, "symmetry": "Ag", "relative_intensity": null, "raman_active": true, "kinetic_energy": "H 96%", "motion": "turns H₂O groups"}, {"frequency_cm-1": 1605, "symmetry": "Bg", "relative_intensity": null, "raman_active": true, "kinetic_energy": "H 94%", "motion": "bends H₂O groups"}, {"frequency_cm-1": 1609, "symmetry": "Bu (⊥ b)", "relative_intensity": 4, "raman_active": false, "kinetic_energy": "H 94%", "motion": "bends H₂O groups"}, {"frequency_cm-1": 1646, "symmetry": "Bg", "relative_intensity": null, "raman_active": true, "kinetic_energy": "H 94%", "motion": "bends H₂O groups"}, {"frequency_cm-1": 1662, "symmetry": "Au (∥ b)", "relative_intensity": 0, "raman_active": false, "kinetic_energy": "H 94%", "motion": "bends H₂O groups"}, {"frequency_cm-1": 1666, "symmetry": "Bu (⊥ b)", "relative_intensity": 4, "raman_active": false, "kinetic_energy": "H 94%", "motion": "bends H₂O groups"}, {"frequency_cm-1": 1673, "symmetry": "Ag", "relative_intensity": null, "raman_active": true, "kinetic_energy": "H 94%", "motion": "bends H₂O groups"}, {"frequency_cm-1": 1697, "symmetry": "Au (∥ b)", "relative_intensity": 0, "raman_active": false, "kinetic_energy": "H 95%", "motion": "bends H₂O groups"}, {"frequency_cm-1": 1701, "symmetry": "Ag", "relative_intensity": null, "raman_active": true, "kinetic_energy": "H 95%", "motion": "bends H₂O groups"}, {"frequency_cm-1": 3145, "symmetry": "Bg", "relative_intensity": null, "raman_active": true, "kinetic_energy": "H 93%", "motion": "stretches O–H"}, {"frequency_cm-1": 3147, "symmetry": "Au (∥ b)", "relative_intensity": 17, "raman_active": false, "kinetic_energy": "H 92%", "motion": "stretches O–H antisymmetrically"}, {"frequency_cm-1": 3167, "symmetry": "Bg", "relative_intensity": null, "raman_active": true, "kinetic_energy": "H 94%", "motion": "stretches O–H"}, {"frequency_cm-1": 3174, "symmetry": "Bu (⊥ b)", "relative_intensity": 100, "raman_active": false, "kinetic_energy": "H 93%", "motion": "stretches O–H"}, {"frequency_cm-1": 3189, "symmetry": "Au (∥ b)", "relative_intensity": 9, "raman_active": false, "kinetic_energy": "H 95%", "motion": "stretches O–H"}, {"frequency_cm-1": 3190, "symmetry": "Ag", "relative_intensity": null, "raman_active": true, "kinetic_energy": "H 92%", "motion": "stretches O–H antisymmetrically"}, {"frequency_cm-1": 3206, "symmetry": "Ag", "relative_intensity": null, "raman_active": true, "kinetic_energy": "H 95%", "motion": "stretches O–H"}, {"frequency_cm-1": 3214, "symmetry": "Bu (⊥ b)", "relative_intensity": 63, "raman_active": false, "kinetic_energy": "H 95%", "motion": "stretches O–H"}, {"frequency_cm-1": 3366, "symmetry": "Bg", "relative_intensity": null, "raman_active": true, "kinetic_energy": "H 95%", "motion": "stretches O–H"}, {"frequency_cm-1": 3372, "symmetry": "Au (∥ b)", "relative_intensity": 9, "raman_active": false, "kinetic_energy": "H 95%", "motion": "stretches O–H"}, {"frequency_cm-1": 3374, "symmetry": "Ag", "relative_intensity": null, "raman_active": true, "kinetic_energy": "H 95%", "motion": "stretches O–H"}, {"frequency_cm-1": 3382, "symmetry": "Bu (⊥ b)", "relative_intensity": 22, "raman_active": false, "kinetic_energy": "H 95%", "motion": "stretches O–H"}, {"frequency_cm-1": 3477, "symmetry": "Bu (⊥ b)", "relative_intensity": 12, "raman_active": false, "kinetic_energy": "H 93%", "motion": "stretches O–H"}, {"frequency_cm-1": 3479, "symmetry": "Bg", "relative_intensity": null, "raman_active": true, "kinetic_energy": "H 93%", "motion": "stretches O–H"}, {"frequency_cm-1": 3481, "symmetry": "Au (∥ b)", "relative_intensity": 39, "raman_active": false, "kinetic_energy": "H 93%", "motion": "stretches O–H"}, {"frequency_cm-1": 3492, "symmetry": "Ag", "relative_intensity": null, "raman_active": true, "kinetic_energy": "H 93%", "motion": "stretches O–H"}]}, "structure": {"cell": {"a": 10.18, "b": 13.063, "c": 4.724, "beta": 105.2}, "sites": [["Zn", "2a", 0, 0, 0], ["Zn", "4g", 0, 0.3816, 0], ["H", "8j", 0.0346, 0.2132, 0.2813], ["H", "8j", 0.1224, 0.083, 0.64], ["H", "8j", 0.1261, 0.2965, 0.4869], ["H", "8j", 0.1879, 0.1322, 0.9509], ["As", "4i", 0.315, 0, 0.3742], ["O", "4i", 0.1474, 0, 0.3804], ["O", "4i", 0.4063, 0, 0.7279], ["O", "8j", 0.0992, 0.1176, 0.8077], ["O", "8j", 0.1003, 0.2684, 0.2865], ["O", "8j", 0.159, 0.3895, 0.7901]], "relaxed_in": "r²SCAN+rVV10", "starting_structure": "a measured one from the Crystallography Open Database"}, "ground_state": {"method": "r²SCAN+rVV10", "program": "dft", "energy_above_hull_meV_per_atom": 0, "magnetic_order": "none"}, "notes_on_the_results": {"notes": ["The Born charges, as means over directions and each element's atoms, are 2.30 for Zn, 0.64 for H, 3.26 for As and −1.48 for O. A line's dipole needn't follow from the mean Born charges, since their principal values run from 0.27 to 1.39 for H and from −2.65 to −0.80 for O.", "The remaining notes are on the crystal's structure and ground state.", "Learned potentials relaxed some other structures of this formula and put them higher, and DFT didn't calculate them, so one may still be lower."]}, "run_times": {"this_property": ["r²SCAN+rVV10 finite-difference Γ-point phonons with their ground state (37 atoms, 36 k-points): 7.0 min on 16 vCPUs (Intel Xeon).", "r²SCAN DFPT permittivity and Born charges with their ground state (37 atoms, 36 k-points, further k-points of its own for the field's response): 18 s on 16 vCPUs (AMD EPYC).", "Together these used 1.9 vCPU-hours."]}}